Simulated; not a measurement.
{"formula": "Rb2CrH5", "space_group": "P4/mmm", "property": "orbital make-up of the electronic states", "method": {"name": "r²SCAN, with Löwdin's projections of the states", "program": "our DFT code", "known_error": "In our tests on 61 crystals, our DFT code and VASP agreed within 0.05 eV on a centre and 1 point on a share nine times in ten, but another choice of orbitals often changes a share by 10 to 60% of itself, and typically moves a centre by 0.1 eV, or by 0.3 for an early metal's d and 0.7 for a metal's p."}, "notes": ["Our DFT code projects the states on free atoms' orbitals, made orthogonal by Löwdin's method, and our own script averages over energy, so counts and shares are approximate.", "A shell's centre is the mean energy of the middle 80% of its filled states, over all its element's atoms, and its marks are the means around their 10% and 90% points. Its count includes its share of the bonds, so a formally empty shell has one too.", "Energies are from the valence-band top, and states are counted down to −12 eV, or −17 for Rb 4p and Cr 3d. A shell may have gaps between its marks, so its centre is a mean and needn't be a level. Weight in a distant band can pull a mark far out, and the centre too.", "The shares of the highest filled and the lowest empty state are means over any states that are degenerate with them. Those within 0.3 eV can differ, since a flatter band nearby can outweigh that state.", "The rest of the states lies in shells that aren't named, such as most elements' outer s, or in no orbital, as between the atoms. Most metals' empty p shells aren't projected on, so their neighbours' counts and shares take in part of that weight.", "These states are calculated without spin–orbit coupling, which would split Rb 4p.", "The remaining notes are on the crystal's structure and ground state.", "r²SCAN can choose the wrong magnetic order, or give one to a crystal that really has none."], "caution": "The crystal's structure or ground state is in some doubt; see the notes after the results.", "values": {"filled_shells": {"Rb 4p": {"electrons_per_atom": 6.0, "centre_eV": -9.94, "lower_mark_eV": -10.2, "upper_mark_eV": -9.7}, "Cr 3d": {"electrons_per_atom": 4.8, "centre_eV": -0.64, "lower_mark_eV": -1.9, "upper_mark_eV": 0.0}, "H 1s": {"electrons_per_atom": 1.4, "centre_eV": -1.43, "lower_mark_eV": -3.6, "upper_mark_eV": -0.6}}, "shares_within_0.3_eV_of_the_valence_band_top_percent": {"Cr 3d": 96, "H 1s": 3, "the rest": 1}, "shares_within_0.3_eV_of_the_conduction_band_bottom_percent": {"Cr 3d": 75, "H 1s": 13, "the rest": 12}, "shares_of_the_highest_filled_state_percent": {"Cr 3d": 96, "H 1s": 2, "the rest": 1}, "shares_of_the_lowest_empty_state_percent": {"Cr 3d": 67, "H 1s": 11, "the rest": 22}}, "structure": {"cell": {"a": 6.297, "c": 3.646}, "sites": [["Rb", "2e", 0, 0.5, 0.5], ["Cr", "1a", 0, 0, 0], ["H", "1b", 0, 0, 0.5], ["H", "4j", 0.1951, 0.1951, 0]], "relaxed_in": "r²SCAN", "starting_structure": "a calculated one, made by putting other elements into a structure from the Materials Project or the Crystallography Open Database and relaxing it with the learned potential PET-OMat"}, "ground_state": {"method": "r²SCAN", "program": "our DFT code", "energy_above_hull_meV_per_atom": 12, "magnetic_order": "antiferromagnetic"}, "notes_on_the_results": {"notes": ["The highest energy at which Rb 4p holds most of the states is −9.53 eV, and the next band begins 4.85 eV above that.", "The remaining notes are on the crystal's structure and ground state.", "Without a U, the gap in r²SCAN of a compound with moments on an open d shell can be several times too narrow."]}, "run_times": {"this_property": ["Our DFT code, r²SCAN single point with density of states (16 atoms, 4×4×4 k-mesh, 648-point k-mesh for the density of states, spin-polarised): 18 s on 16 vCPUs (Intel Xeon)."]}}